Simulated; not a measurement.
{"material": "Zn(0001) on Mo-ended MoB₂(0001) (rhombohedral MoB₂ structure)", "family": "metal films on borides", "design": {"metal": "Zn(0001)", "substrate": "MoB2(0001):Mo"}, "interface": "Zn(0001) on Mo-ended MoB₂(0001) (rhombohedral MoB₂ structure)", "metal_structure": "hcp", "model": "A clean film on a clean face, at 0 K. It is strained to a common cell with at least six of its atoms to a layer, and never to a smaller one or a multiple of that, even where the two lattices match, so it usually meets the face at many different sites. The work of adhesion is the work to part them, or twice the metal's surface energy if that is less. The contact angle follows from it by the Young–Dupré equation.", "method": "r²SCAN+rVV10 with PAW at 450 eV, in the DFT code. The learned potential PET-MAD searched for the face's reconstruction and the film's placing, and DFT relaxed the lowest that it found, with the ceramic's lower half held and the film's outer layers rigid. There is no dipole correction. Each material's crystal and surface energy, and an insulator's band edges, were calculated once beforehand, and aren't among this design's timed runs.", "check_against_measurements": {"summary": "The work of adhesion was compared with published wetting, mostly read at second hand (Samsonov 1973, Passerone 2006 and 2007, and others). Nearly all is of liquid drops, whose works were divided by 0.78, the median ratio of the liquids' measured tensions to the calculated surface energies. On 18 pairs, changes were 1.21 J/m² off, against 1.36 for predicting none. All 18 were calculated to wet fully, though 13 were measured at over 90°, perhaps on oxidised faces. Each value is then twice the metal's surface energy, whatever the substrate. With one disputed pair, Cu on TiB₂, the method is no better than predicting no change. The height is unchecked. Those pairs are all on TiB₂, ZrB₂ and HfB₂, so the other borides are unchecked, as are films of Sb, Bi and compounds.", "properties": {"work of adhesion": {"bar": "missed, with an error in a change of 1.21 J/m² where at most 0.45 was allowed, and 55% of signs right where 80% were needed", "least_change_taken_as_resolved": "1.3 J/m²"}}}, "warnings": ["This face's ending names its highest atoms, or an ionic crystal's highest cation, which needn't make up its whole outer plane."], "work_of_adhesion_J_per_m2": 1.15, "work_to_part_J_per_m2": 3.35, "work_to_part_before_sides_relax_J_per_m2": 3.75, "work_to_part_by_PET_MAD_J_per_m2": 3.08, "given_back_as_sides_relax_J_per_m2": {"film": 0.29, "ceramic": 0.11}, "contact_angle_degrees": 0, "metal_surface_energy_J_per_m2": 0.58, "ceramic_surface_energy_mean_of_both_faces_J_per_m2": 3.67, "first_layer_above_highest_ceramic_atom_angstrom": 2.24, "first_layer_to_nearest_ceramic_atom": {"Zn–B": {"least_angstrom": 3.78, "mean_angstrom": 3.88, "film_atoms": 9, "film_atoms_near_the_least": 9, "near_means_within_angstrom": 0.35}, "Zn–Mo": {"least_angstrom": 2.56, "mean_angstrom": 2.64, "film_atoms": 9, "film_atoms_near_the_least": 9, "near_means_within_angstrom": 0.35}}, "in_the_top_angstrom_of_a_cell_of_the_bare_face": "1 Mo", "area_angstrom2": 54.9, "film_principal_strains": [0.014, 0.014], "angle_as_laid_between_film_shortest_in_plane_bond_and_face_shortest_repeat_degrees": 19.1, "k_mesh": [4, 4, 1], "crystals": ["MoB₂ is indexed in R-3m, with a = 3.010 Å, c = 20.848 Å, as DFT relaxed it. It started from the Materials Project's entry mp-2331, which PET-MAD relaxed first."], "structure_relaxed_by_PET_MAD": {"cell_angstrom": [[-7.524, 2.606, 0.0], [1.505, -7.819, 0.0], [0.0, 0.0, 32.457]], "elements": ["B", "B", "B", "B", "B", "B", "B", "B", "B", "B", "B", "B", "B", "B", "Mo", "Mo", "Mo", "Mo", "Mo", "Mo", "Mo", "B", "B", "B", "B", "B", "B", "B", "B", "B", "B", "B", "B", "B", "B", "Mo", "Mo", "Mo", "Mo", "Mo", "Mo", "Mo", "B", "B", "B", "B", "B", "B", "B", "B", "B", "B", "B", "B", "B", "B", "Mo", "Mo", "Mo", "Mo", "Mo", "Mo", "Mo", "B", "B", "B", "B", "B", "B", "B", "B", "B", "B", "B", "B", "B", "B", "Mo", "Mo", "Mo", "Mo", "Mo", "Mo", "Mo", "Zn", "Zn", "Zn", "Zn", "Zn", "Zn", "Zn", "Zn", "Zn", "Zn", "Zn", "Zn", "Zn", "Zn", "Zn", "Zn", "Zn", "Zn", "Zn", "Zn", "Zn", "Zn", "Zn", "Zn", "Zn", "Zn", "Zn", "Zn", "Zn", "Zn", "Zn", "Zn", "Zn", "Zn", "Zn", "Zn"], "positions_angstrom": [[-1.504, -4.341, 5.5], [-3.009, -1.735, 5.5], [-4.514, 0.872, 5.5], [-6.018, -1.735, 5.5], [0.001, -1.735, 5.5], [0.001, -6.948, 5.5], [-4.514, -4.341, 5.5], [-3.009, -5.21, 5.51], [-4.514, -2.603, 5.51], [-6.018, 0.003, 5.51], [0.001, -5.21, 5.51], [-1.504, -2.603, 5.51], [-3.009, 0.003, 5.51], [-6.018, -5.21, 5.51], [-3.009, -3.473, 7.093], [-4.514, -0.866, 7.093], [-6.019, 1.74, 7.093], [0.0, -3.473, 7.093], [-1.504, -0.866, 7.093], [-1.504, -6.079, 7.093], [-6.019, -3.473, 7.093], [-3.01, -5.212, 8.689], [-4.514, -2.605, 8.689], [-6.019, 0.001, 8.689], [-0.0, -5.212, 8.689], [-1.505, -2.605, 8.689], [-3.01, 0.001, 8.689], [-6.019, -5.212, 8.689], [-3.008, -3.474, 9.286], [-4.513, -0.868, 9.286], [-6.018, 1.739, 9.286], [0.001, -3.474, 9.286], [-1.504, -0.868, 9.286], [-1.504, -6.08, 9.286], [-6.018, -3.474, 9.286], [-3.01, -5.213, 10.894], [-4.514, -2.606, 10.894], [-6.019, 0.0, 10.894], [-0.0, -5.213, 10.894], [-1.505, -2.606, 10.894], [-3.01, 0.0, 10.894], [0.0, 0.0, 10.894], [-3.008, -3.477, 12.446], [-4.514, -0.869, 12.448], [-6.019, 1.735, 12.446], [0.0, -3.477, 12.447], [-1.506, -0.871, 12.448], [-1.504, -6.084, 12.448], [-6.02, -3.476, 12.446], [-1.502, -4.346, 12.494], [-3.008, -1.738, 12.496], [-4.513, 0.866, 12.495], [-6.019, -1.737, 12.494], [-0.001, -1.74, 12.494], [-0.001, -6.952, 12.495], [-4.514, -4.345, 12.49], [-3.006, -5.219, 14.034], [-4.511, -2.603, 14.035], [-6.022, 0.002, 14.048], [0.006, -5.212, 14.049], [-1.504, -2.613, 14.048], [-3.008, -0.001, 14.058], [-6.023, -5.215, 14.034], [-1.495, -4.352, 15.646], [-3.009, -1.743, 15.642], [-4.522, 0.866, 15.642], [-6.022, -1.725, 15.647], [-0.014, -1.746, 15.646], [-0.001, -6.948, 15.642], [-4.518, -4.345, 15.603], [-3.021, -5.222, 16.264], [-4.508, -2.615, 16.264], [-6.048, 0.022, 16.299], [0.033, -5.206, 16.299], [-1.515, -2.646, 16.299], [-3.012, -0.003, 16.319], [1.503, -7.813, 16.264], [-1.506, -4.506, 17.807], [-3.019, -1.779, 17.816], [-4.547, 0.894, 17.816], [-5.879, -1.659, 17.809], [-0.137, -1.66, 17.807], [0.04, -6.94, 17.816], [-4.515, -4.348, 17.747], [-5.482, -10.111, 20.03], [-5.862, -4.831, 19.987], [-2.756, -10.752, 19.985], [-5.052, -7.507, 20.029], [-3.418, -5.272, 19.989], [-7.519, -8.44, 20.024], [-2.821, -8.392, 20.04], [-8.865, -3.785, 20.036], [-7.872, -6.068, 20.037], [-7.028, -3.516, 22.301], [-6.484, -6.111, 22.286], [-4.509, -4.346, 22.293], [-6.011, -8.686, 22.302], [-3.961, -6.942, 22.296], [-9.513, -2.562, 22.287], [-3.545, -9.572, 22.292], [-9.02, -5.213, 22.349], [-8.551, -7.79, 22.296], [-5.006, -9.846, 24.587], [-6.01, -4.634, 24.587], [-2.498, -10.715, 24.587], [-5.508, -7.24, 24.587], [-3.502, -5.502, 24.587], [-7.514, -8.978, 24.587], [-3.0, -8.109, 24.587], [-8.518, -3.765, 24.587], [-8.016, -6.371, 24.587], [-7.013, -3.475, 26.957], [-6.511, -6.082, 26.957], [-4.505, -4.344, 26.957], [-6.01, -8.688, 26.957], [-4.003, -6.95, 26.957], [-9.521, -2.606, 26.957], [-3.502, -9.557, 26.957], [-9.019, -5.213, 26.957], [-8.518, -7.819, 26.957]]}, "structure_relaxed_by_DFT": {"cell_angstrom": [[-7.524, 2.606, 0.0], [1.505, -7.819, 0.0], [0.0, 0.0, 32.457]], "elements": ["B", "B", "B", "B", "B", "B", "B", "B", "B", "B", "B", "B", "B", "B", "Mo", "Mo", "Mo", "Mo", "Mo", "Mo", "Mo", "B", "B", "B", "B", "B", "B", "B", "B", "B", "B", "B", "B", "B", "B", "Mo", "Mo", "Mo", "Mo", "Mo", "Mo", "Mo", "B", "B", "B", "B", "B", "B", "B", "B", "B", "B", "B", "B", "B", "B", "Mo", "Mo", "Mo", "Mo", "Mo", "Mo", "Mo", "B", "B", "B", "B", "B", "B", "B", "B", "B", "B", "B", "B", "B", "B", "Mo", "Mo", "Mo", "Mo", "Mo", "Mo", "Mo", "Zn", "Zn", "Zn", "Zn", "Zn", "Zn", "Zn", "Zn", "Zn", "Zn", "Zn", "Zn", "Zn", "Zn", "Zn", "Zn", "Zn", "Zn", "Zn", "Zn", "Zn", "Zn", "Zn", "Zn", "Zn", "Zn", "Zn", "Zn", "Zn", "Zn", "Zn", "Zn", "Zn", "Zn", "Zn", "Zn"], "positions_angstrom": [[-1.504, -4.341, 5.5], [-3.009, -1.735, 5.5], [-4.514, 0.872, 5.5], [-6.018, -1.735, 5.5], [0.001, -1.735, 5.5], [0.001, -6.948, 5.5], [-4.514, -4.341, 5.5], [-3.009, -5.21, 5.51], [-4.514, -2.603, 5.51], [-6.018, 0.003, 5.51], [0.001, -5.21, 5.51], [-1.504, -2.603, 5.51], [-3.009, 0.003, 5.51], [-6.018, -5.21, 5.51], [-3.009, -3.473, 7.093], [-4.514, -0.866, 7.093], [-6.019, 1.74, 7.093], [0.0, -3.473, 7.093], [-1.504, -0.866, 7.093], [-1.504, -6.079, 7.093], [-6.019, -3.473, 7.093], [-3.01, -5.212, 8.689], [-4.514, -2.605, 8.689], [-6.019, 0.001, 8.689], [0.0, -5.212, 8.689], [-1.505, -2.605, 8.689], [-3.01, 0.001, 8.689], [-6.019, -5.212, 8.689], [-3.008, -3.474, 9.286], [-4.513, -0.868, 9.286], [-6.018, 1.739, 9.286], [0.001, -3.474, 9.286], [-1.504, -0.868, 9.286], [-1.504, -6.08, 9.286], [-6.018, -3.474, 9.286], [-3.01, -5.213, 10.894], [-4.514, -2.606, 10.894], [-6.019, 0.0, 10.894], [0.0, -5.213, 10.894], [-1.505, -2.606, 10.894], [-3.01, 0.0, 10.894], [0.0, 0.0, 10.894], [-3.009, -3.474, 12.443], [-4.514, -0.867, 12.448], [-6.019, 1.736, 12.443], [-0.0, -3.475, 12.445], [-1.507, -0.869, 12.447], [-1.504, -6.083, 12.447], [-6.021, -3.475, 12.443], [-1.503, -4.345, 12.496], [-3.01, -1.737, 12.492], [-4.514, 0.869, 12.492], [-6.019, -1.735, 12.496], [-0.002, -1.738, 12.496], [-0.0, -6.95, 12.492], [-4.515, -4.344, 12.492], [-3.008, -5.214, 14.04], [-4.514, -2.604, 14.04], [-6.026, 0.007, 14.057], [0.008, -5.21, 14.056], [-1.508, -2.614, 14.056], [-3.01, 0.001, 14.058], [-6.022, -5.213, 14.04], [-1.487, -4.357, 15.687], [-3.004, -1.744, 15.686], [-4.523, 0.867, 15.685], [-6.018, -1.716, 15.687], [-0.021, -1.747, 15.687], [0.002, -6.942, 15.685], [-4.515, -4.344, 15.647], [-3.022, -5.214, 16.277], [-4.508, -2.616, 16.278], [-6.049, 0.031, 16.313], [0.041, -5.202, 16.313], [-1.517, -2.648, 16.313], [-3.009, 0.0, 16.329], [1.51, -7.809, 16.277], [-1.503, -4.516, 17.81], [-3.024, -1.776, 17.82], [-4.542, 0.9, 17.819], [-5.873, -1.648, 17.81], [-0.152, -1.655, 17.81], [0.042, -6.943, 17.819], [-4.515, -4.344, 17.751], [-5.383, -10.063, 20.086], [-5.923, -4.732, 20.031], [-2.638, -10.747, 20.031], [-5.145, -7.444, 20.086], [-3.467, -5.367, 20.031], [-7.518, -8.548, 20.085], [-2.883, -8.346, 20.056], [-8.796, -3.761, 20.054], [-7.886, -6.14, 20.056], [-7.036, -3.508, 22.367], [-6.481, -6.11, 22.341], [-4.507, -4.343, 22.33], [-6.016, -8.69, 22.393], [-3.971, -6.95, 22.364], [-9.519, -2.564, 22.338], [-3.547, -9.571, 22.342], [-9.024, -5.21, 22.374], [-8.539, -7.785, 22.368], [-5.009, -9.844, 24.623], [-6.012, -4.632, 24.623], [-2.501, -10.713, 24.623], [-5.511, -7.238, 24.623], [-3.504, -5.5, 24.623], [-7.517, -8.976, 24.623], [-3.003, -8.107, 24.623], [-8.52, -3.763, 24.623], [-8.019, -6.369, 24.623], [-7.015, -3.473, 26.993], [-6.514, -6.08, 26.993], [-4.507, -4.342, 26.993], [-6.012, -8.686, 26.993], [-4.006, -6.948, 26.993], [-9.523, -2.604, 26.993], [-3.504, -9.555, 26.993], [-9.022, -5.211, 26.993], [-8.52, -7.817, 26.993]]}, "work_of_adhesion_is_capped": "The calculated work to part is larger than the metal's own work of cohesion, so the work of adhesion is the latter. The work to part is the interface's, and a margin of under about 0.1 J/m² doesn't settle which would break first.", "run_times": ["search of a film's placings with PET-MAD (120 atoms): 97 s on 16 vCPUs (AMD EPYC).", "r²SCAN+rVV10 relaxation of a slab, 5 runs (36 to 120 atoms): 25 to 558 s each on 16 vCPUs (AMD EPYC, Intel Xeon)."]}